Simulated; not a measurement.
{"title": "Co-reactant's ligand exchange, on α-cristobalite SiO₂(101) with 4.9 single silanols per nm²: first Co(MeCp)₂ binds at O–H and loses MeCp as MeCpH; and in this step H₂O replaces the grafted group's MeCp with OH, releasing MeCpH", "sort": "co-reactant's ligand exchange", "process": "Steps of this sort occur in a co-reactant's half-cycle of atomic layer deposition. These molecules and this surface are one of many combinations that were calculated for comparison, and need not be a working process.", "equation": "O–Co(MeCp)* + H₂O → O–Co(OH)* + MeCpH", "notation": "A star marks what is bound to the surface. The atoms before a grafted atom count the surface's hydrogens that its ligands have taken, and it may be bonded to more. MeCp is methylcyclopentadienyl.", "surface": "α-cristobalite SiO₂(101) with 4.9 single silanols per nm², carrying the product of O–H* + Co(MeCp)₂ → O–Co(MeCp)* + MeCpH. As first prepared, its Co atom was bonded to one O and one OH of the face's own", "molecules": ["Co(MeCp)₂, bis(methylcyclopentadienyl)cobalt", "H₂O, water", "MeCpH, 1-methylcyclopentadiene"], "series": [{"series": "on α-cristobalite SiO₂(101) with 4.9 single silanols per nm²: first M(MeCp)₂ binds at O–H and loses MeCp as MeCpH; and in this step H₂O replaces the grafted group's MeCp with OH, releasing MeCpH", "what_changes": "the central atom M", "here": "Co"}, {"series": "on α-cristobalite SiO₂(101) with 4.9 single silanols per nm²: first CoL₂ binds at O–H and loses L as HL; and in this step H₂O replaces the grafted group's L with OH, releasing HL", "what_changes": "the ligand L", "here": "MeCp"}], "method": {"slab": "The slab was cut from the bulk crystal, with two sheets of tetrahedra. Its lowest layers are held at the bulk's places, and their cut bonds are capped with H. Its top was annealed with the learned potential PET-MAD-S 1.6, and r²SCAN+rVV10 then chose among several forms. The cell has r²SCAN+rVV10's own lattice constants. For this record DFT relaxed all but the 40 held atoms of the slab's 125 (CoSi₃₂C₆H₂₂O₆₄), in a periodic cell of 12.86 by 12.86 Å at 99° (1.63 nm²) that is 25 Å high.", "dft": "Plane-wave PAW DFT in our DFT code, with a cutoff of 540 eV (around which the plane waves fade out), the Γ point alone, Gaussian smearing of 0.01 eV and a dipole correction. Each gas is one molecule in a box, at the same cutoff. Structures were converged on r²SCAN+rVV10's own forces, to 0.03 eV/Å unless a doubt says otherwise, by our optimiser, in which a learned potential only chooses the next point. Each energy is then a single point with a search for lower electronic states, magnetic ones included. The values in HSE06-D3(BJ), rev-vdW-DF2, RPBE and ωB97M-V are such single points on r²SCAN+rVV10's structures, and not those methods' own minima or saddles. RPBE has no dispersion term, so can put a state that dispersion binds, as it does a large adsorbed molecule, far too high.", "search": "Paths were searched with the potential PET-MAD (PET-MAD-S 1.6, learned from r²SCAN without spin), with D3(BJ) added. From 5 choices of reacting atoms it relaxed 205 poses with the bonds half made, tried to climb from 20 of them to saddles, and drove the bonds from 20 other starts, and found 26 paths, repeats included. The choices were of these sorts: at the grafted Co, with the molecule's hydrogen going straight to the MeCp; at the grafted Co, with the molecule's proton passed on by an OH bonded to one Si; at the grafted Co, with the molecule's proton passed on by an OH bonded to one Co and one Si. A second learned potential made 139 further searches for saddles and relaxed 200 poses of the adsorbed gas. The path that is given began as the second potential's proposal. 10 of the lowest paths were then tried in DFT. The record gives one that runs downhill from the gas if there is one, and otherwise the lowest, preferring those without side reactions. Each saddle has a negative curvature in DFT, and was followed down on both sides. A lower path, or another reaction altogether, may exist. Any barrier between the gas and the path's start wasn't searched for in DFT.", "zero_point_terms": "They are harmonic, from the vibrations of 20 atoms at and around the reacting bonds, with all the others held. Each is for r²SCAN+rVV10's own states, and needn't suit a method whose value is between others."}, "known_errors": ["This sort of step missed our check against measurements. Against 4 measured apparent activation energies, of silanes with silica's OH and of water with Al–CH₃, with zero-point terms added, r²SCAN+rVV10 was off by 0.27 eV on average (31% of their mean size), and too low in 2. On the same structures the error was 0.26 eV (30%) in HSE06-D3(BJ), 0.28 eV (33%) in rev-vdW-DF2, 0.48 eV (56%) in RPBE. Of 5 differences over 0.3 eV between those cases, r²SCAN+rVV10 had the right sign in 3, and was off by 0.45 eV (55%) on average. One reference was measured in supercritical CO₂, and one is our slope through two measured rates. No barrier of a metal precursor, or on a nitride, was checked. As a rough test of energies, one molecule's ligand exchanges in r²SCAN+rVV10 released this share of a whole cycle's measured heat, which includes the film's condensation: 72% for Al₂O₃.", "In 97 random steps of this kind, searched with one potential, a second search with twice the tries found a path more than 0.1 eV lower, or one with no barrier, in 16, where barriers averaged 0.9 eV. Three slower ones hadn't ended, and neither search can find a mechanism that wasn't among its routes.", "On our structures, mostly of non-metals, VASP's single points repeated 133 of r²SCAN+rVV10's barriers to 0.008 eV on average (1% of their mean size), and 159 reaction energies to 0.012 eV (1%). A finer k-mesh moved such values by under 0.01 eV on average (under 1%), and by 0.17 eV at most.", "Energies are electronic ones, extrapolated to no smearing, with no zero-point, thermal or entropy terms and no spin–orbit coupling. They hold for this slab and coverage, and the slab's size wasn't varied for this case."], "doubts": ["Some of these results are doubtful; see the notes after them."], "reacting_bonds": {"site_and_mechanism": "at the grafted Co, with the molecule's proton passed on by an OH bonded to one Co and one Si", "bonds_to_form": ["Co112–O126", "H127–O104", "H108–C113"], "bonds_to_break": ["O126–H127", "O104–H108"], "bonds_free_to_break_or_stay": ["Co112–C113", "Co112–C114", "Co112–C116", "Co112–C117", "Co112–C118"]}, "outcome": "Three saddles were found on the path. The path's largest rise is from the adsorbed complex to the products apart.", "values": [{"quantity": "barrier", "definition": "The energy of saddle 1 less that of the adsorbed complex. It's the path's largest rise from a minimum to a later saddle. The path itself starts 0.45 eV above the latter, and no barrier between those two was calculated.", "eV": {"r²SCAN+rVV10": 1.15, "HSE06-D3(BJ)": 0.82, "rev-vdW-DF2": 1.59, "RPBE": 1.37, "ωB97M-V": 1.08}, "agreement": "The slab's 4 methods with dispersion span 0.77 eV, or 67% of r²SCAN+rVV10's value.", "zero_point_term_to_add_eV": {"r²SCAN+rVV10": -0.15}}, {"quantity": "saddle's energy from the gas", "definition": "The energy of saddle 1 less that of the reactants apart. It's negative where the saddle lies below the gas's level.", "eV": {"r²SCAN+rVV10": 0.3, "HSE06-D3(BJ)": 0.38, "rev-vdW-DF2": 0.31, "RPBE": 0.69, "ωB97M-V": 0.58}, "agreement": "The slab's 4 methods with dispersion agree on the sign, and span 0.28 eV, or 93% of r²SCAN+rVV10's value. RPBE, without dispersion, has the same sign as r²SCAN+rVV10.", "zero_point_term_to_add_eV": {"r²SCAN+rVV10": 0.0}}, {"quantity": "reverse barrier", "definition": "The energy of saddle 1 less that of the path's end. It's the largest such rise on the way back from the path's end.", "eV": {"r²SCAN+rVV10": 0.86, "HSE06-D3(BJ)": 0.8, "rev-vdW-DF2": 0.74, "RPBE": 0.68, "ωB97M-V": 0.98}, "agreement": "The slab's 4 methods with dispersion span 0.24 eV, or 28% of r²SCAN+rVV10's value.", "zero_point_term_to_add_eV": {"r²SCAN+rVV10": -0.12}}, {"quantity": "largest rise", "definition": "Each method's own largest rise from one state to a later one, between the reactants and the products, among the states that it calculated. In r²SCAN+rVV10 it's from the adsorbed complex to the products apart.", "eV": {"r²SCAN+rVV10": 1.59, "HSE06-D3(BJ)": 1.12, "rev-vdW-DF2": 2.0, "RPBE": 1.37, "ωB97M-V": 1.21}, "agreement": "The slab's 4 methods with dispersion span 0.88 eV, or 55% of r²SCAN+rVV10's value.", "zero_point_term_to_add_eV": {"r²SCAN+rVV10": -0.1}}, {"quantity": "adsorption energy", "definition": "The energy of the adsorbed complex less that of the reactants apart. It's negative where the gas binds, before it reacts. Only places near the reacting sites were searched.", "eV": {"r²SCAN+rVV10": -0.85, "HSE06-D3(BJ)": -0.44, "rev-vdW-DF2": -1.28, "RPBE": -0.68, "ωB97M-V": -0.5}, "agreement": "The slab's 4 methods with dispersion agree on the sign, and span 0.84 eV, or 99% of r²SCAN+rVV10's value. RPBE, without dispersion, has the same sign as r²SCAN+rVV10.", "zero_point_term_to_add_eV": {"r²SCAN+rVV10": 0.15}}, {"quantity": "reaction energy", "definition": "The energy of the products apart less that of the reactants apart. It's negative where the step releases energy. The surface after was relaxed from this path's end, and may not be in its lowest form.", "eV": {"r²SCAN+rVV10": 0.74, "HSE06-D3(BJ)": 0.68, "rev-vdW-DF2": 0.73, "RPBE": 0.25, "ωB97M-V": 0.71}, "agreement": "The slab's 4 methods with dispersion agree on the sign, and span 0.06 eV, or 8% of r²SCAN+rVV10's value. RPBE, without dispersion, has the same sign as r²SCAN+rVV10.", "zero_point_term_to_add_eV": {"r²SCAN+rVV10": 0.05}}, {"quantity": "reaction energy to the lowest product found", "definition": "The same equation's energy, to the lowest product of a separate search over sites and conformers, which a learned potential proposed and DFT relaxed. No path to that product was calculated. This case's series take this value. Its route or site, before it relaxed: at the grafted Co, with the molecule's proton passed on by an OH bonded to one Si. In it O105 is bonded to H127 and Si82; Co112 is bonded to O98, O126 and O104; O126 is bonded to H128 and Co112; H127 is bonded to O105. It's the lower of the two in r²SCAN+rVV10, but in RPBE the product of the plain reaction energy lies lower.", "eV": {"r²SCAN+rVV10": 0.68, "HSE06-D3(BJ)": 0.64, "rev-vdW-DF2": 0.7, "RPBE": 0.31, "ωB97M-V": 0.68}, "agreement": "The slab's 4 methods with dispersion agree on the sign, and span 0.06 eV, or 9% of r²SCAN+rVV10's value. RPBE, without dispersion, has the same sign as r²SCAN+rVV10."}, {"quantity": "reaction energy before anything leaves", "definition": "The energy of the path's end less that of the reactants apart.", "eV": {"r²SCAN+rVV10": -0.56, "HSE06-D3(BJ)": -0.42, "rev-vdW-DF2": -0.43, "RPBE": 0.01, "ωB97M-V": -0.4}, "agreement": "The slab's 4 methods with dispersion agree on the sign, and span 0.16 eV, or 29% of r²SCAN+rVV10's value.", "zero_point_term_to_add_eV": {"r²SCAN+rVV10": 0.11}}, {"quantity": "desorption energy of what leaves", "definition": "The energy of the products apart less that of the path's end. It includes the surface's relaxation afterwards, and no barrier to it was searched for.", "eV": {"r²SCAN+rVV10": 1.3, "HSE06-D3(BJ)": 1.09, "rev-vdW-DF2": 1.15, "RPBE": 0.25, "ωB97M-V": 1.11}, "agreement": "The slab's 4 methods with dispersion agree on the sign, and span 0.21 eV, or 16% of r²SCAN+rVV10's value. RPBE, without dispersion, has the same sign as r²SCAN+rVV10.", "zero_point_term_to_add_eV": {"r²SCAN+rVV10": -0.06}}], "rate_constants": {"about": "log₁₀ of rates in s⁻¹ over one saddle at one site, by harmonic transition-state theory. Each takes its method's energies, and r²SCAN+rVV10's quantum vibrations of the atoms that the zero-point terms cover, with those under 50 cm⁻¹ raised to that. The spread is that of the methods with dispersion. It isn't the whole error, since tunnelling, other paths, anharmonic motion and the other atoms' entropy are left out. None is given where a barrier is too low for the theory, or from a molecule that the method binds by under 3kT. They haven't been checked against measurements, and aren't rates of growth or etching.", "tables": [{"of": "From the gas over saddle 1. It's for a free site and an ideal gas at 1 Torr, and holds while adsorbed molecules mostly desorb again. None is given where they would mostly fill the site. The products lie above this saddle, so the whole step can be far slower.", "rates": [{"celsius": 100, "log10_per_second": {"r²SCAN+rVV10": -2.1, "HSE06-D3(BJ)": -3.3, "rev-vdW-DF2": null, "RPBE": -7.5, "ωB97M-V": -5.9}}, {"celsius": 200, "log10_per_second": {"r²SCAN+rVV10": -1.4, "HSE06-D3(BJ)": -2.3, "rev-vdW-DF2": null, "RPBE": -5.6, "ωB97M-V": -4.4}}, {"celsius": 300, "log10_per_second": {"r²SCAN+rVV10": -0.9, "HSE06-D3(BJ)": -1.6, "rev-vdW-DF2": -1.0, "RPBE": -4.4, "ωB97M-V": -3.3}, "spread_in_decades": 2.4}, {"celsius": 400, "log10_per_second": {"r²SCAN+rVV10": -0.5, "HSE06-D3(BJ)": -1.2, "rev-vdW-DF2": -0.6, "RPBE": -3.5, "ωB97M-V": -2.6}, "spread_in_decades": 2.1}]}, {"of": "From the adsorbed complex over saddle 1. The molecule can desorb instead, so this doesn't rank gases by how readily they react. The products lie above this saddle, so the whole step can be far slower.", "rates": [{"celsius": 100, "log10_per_second": {"r²SCAN+rVV10": -0.9, "HSE06-D3(BJ)": 3.6, "rev-vdW-DF2": -6.8, "RPBE": -3.8, "ωB97M-V": 0.1}, "spread_in_decades": 10.4}, {"celsius": 200, "log10_per_second": {"r²SCAN+rVV10": 2.0, "HSE06-D3(BJ)": 5.5, "rev-vdW-DF2": -2.6, "RPBE": -0.3, "ωB97M-V": 2.8}, "spread_in_decades": 8.1}, {"celsius": 300, "log10_per_second": {"r²SCAN+rVV10": 3.9, "HSE06-D3(BJ)": 6.8, "rev-vdW-DF2": 0.1, "RPBE": 2.0, "ωB97M-V": 4.6}, "spread_in_decades": 6.7}, {"celsius": 400, "log10_per_second": {"r²SCAN+rVV10": 5.3, "HSE06-D3(BJ)": 7.7, "rev-vdW-DF2": 2.0, "RPBE": 3.6, "ωB97M-V": 5.8}, "spread_in_decades": 5.7}]}, {"of": "Backwards from the path's end over saddle 1. The molecule can desorb instead, so this doesn't rank gases by how readily they react.", "rates": [{"celsius": 100, "log10_per_second": {"r²SCAN+rVV10": 2.8, "HSE06-D3(BJ)": 3.6, "rev-vdW-DF2": 4.5, "RPBE": 5.2, "ωB97M-V": 1.2}, "spread_in_decades": 3.3}, {"celsius": 200, "log10_per_second": {"r²SCAN+rVV10": 5.0, "HSE06-D3(BJ)": 5.6, "rev-vdW-DF2": 6.3, "RPBE": 6.9, "ωB97M-V": 3.7}, "spread_in_decades": 2.6}, {"celsius": 300, "log10_per_second": {"r²SCAN+rVV10": 6.4, "HSE06-D3(BJ)": 7.0, "rev-vdW-DF2": 7.5, "RPBE": 8.0, "ωB97M-V": 5.4}, "spread_in_decades": 2.1}, {"celsius": 400, "log10_per_second": {"r²SCAN+rVV10": 7.4, "HSE06-D3(BJ)": 7.9, "rev-vdW-DF2": 8.3, "RPBE": 8.7, "ωB97M-V": 6.5}, "spread_in_decades": 1.8}]}]}, "notes": ["The search met a form of the surface 0.05 eV below the one that it began from, and energies count from the lower. A state that doesn't share that form may be too high by about as much.", "Where two minima follow each other on the path, the saddle between them wasn't located. They can differ in conformation or in bonding.", "HSE06-D3(BJ)'s values are less sure, since the program warned of the surface before the step (dispersion reference change)."], "states": {"about": "All of these are r²SCAN+rVV10's, unless a key names another method. An atom's number is its place in the cell, and a bonded neighbour is any atom within about 1.3 times the sum of the covalent radii, which at a saddle can be a mere contact. Energies count from the surface before the step, with any arriving gas far away. An imaginary wavenumber is from DFT's curvature along a direction that the optimiser's model gave, so its size is a lower limit. Stiff vibrations are the harmonic ones above 1300 cm⁻¹, of the atoms around the reacting bonds alone. Atoms' moments are Hirshfeld's. A slab's gap and edges are those of the whole thin slab at its k-points, surface states and underside included, so they aren't the material's own. Where a molecule has no bound empty level, its LUMO is a state of its box. The dipole is the whole cell's, and is positive where its positive end is on top.", "in_order": [{"state": "the surface before the step", "is": "a minimum", "lengths_Å": {"H108–C113": 4.35, "O104–H108": 0.97, "Co112–C113": 2.2, "Co112–C114": 2.29, "Co112–C116": 2.23, "Co112–C117": 2.16, "Co112–C118": 2.13}, "bonded_neighbours_Å": {"O104": "H108 0.97, Si81 1.66, Co112 2.21", "H108": "O104 0.97", "Co112": "O98 1.89, O104 2.21, C118 2.13, C117 2.16, C113 2.20, C116 2.23, C114 2.29", "C113": "H119 1.08, C114 1.42, C118 1.42, Co112 2.20", "C114": "C116 1.42, C113 1.42, C115 1.49, Co112 2.29", "C116": "H123 1.08, C114 1.42, C117 1.42, Co112 2.23", "C117": "H124 1.08, C116 1.42, C118 1.43, Co112 2.16", "C118": "H125 1.08, C113 1.42, C117 1.43, Co112 2.13"}, "bader_charges_e": {"O104": -1.43, "H108": 0.62, "Co112": 1.14, "C113": -0.14, "C114": -0.07, "C116": -0.13, "C117": -0.15, "C118": -0.16}, "moments_muB": {"cell": 3.0, "Co112": 2.48, "C114": 0.11}, "gap_eV": {"r²SCAN+rVV10": 1.63, "HSE06-D3(BJ)": 3.43}, "band_edges_from_the_vacuum_eV": {"r²SCAN+rVV10": {"highest_filled": -4.81, "lowest_empty": -3.18}, "HSE06-D3(BJ)": {"highest_filled": -5.52, "lowest_empty": -2.09}}, "dipole_e_Å": 0.08}, {"state": "the arriving gas", "is": "a molecule of H₂O", "lengths_Å": {"O126–H127": 0.96}, "stiff_vibrations_per_cm": [1642, 3811, 3913], "bonded_neighbours_Å": {"O126": "H127 0.96, H128 0.96", "H127": "O126 0.96"}, "bader_charges_e": {"O126": -1.13, "H127": 0.57}, "homo_lumo_gap_eV": {"r²SCAN+rVV10": 7.22, "HSE06-D3(BJ)": 7.97}}, {"state": "the adsorbed complex", "is": "a minimum off the path, the lowest that was found with the gas whole, which may lie at another site", "energy_eV": -0.85, "lengths_Å": {"O126–H127": 0.97, "O126–Co112": 1.97, "H128–O104": 1.74}, "bonded_neighbours_Å": {"O104": "H108 0.96, Si81 1.64", "Co112": "O98 1.90, O126 1.97, C114 2.04, C116 2.04, C118 2.04, C117 2.07, C113 2.08", "O126": "H127 0.97, H128 0.98, Co112 1.97", "H127": "O126 0.97", "H128": "O126 0.98"}, "bader_charges_e": {"O104": -1.43, "Co112": 0.98, "O126": -1.22, "H127": 0.63, "H128": 0.65, "sum over the atoms from the gas": 0.06}, "moments_muB": {"cell": 1.0, "Co112": 0.92}, "gap_eV": {"r²SCAN+rVV10": 1.87, "HSE06-D3(BJ)": 3.78}, "dipole_e_Å": 0.16, "other_bonds_since_the_reactants": "O104–Co112 parted"}, {"state": "the path's start", "is": "a minimum", "energy_eV": -0.4, "lengths_Å": {"Co112–O126": 4.02, "H127–O104": 2.15, "H108–C113": 3.03, "O126–H127": 0.96, "O104–H108": 0.96, "Co112–C113": 2.13, "Co112–C114": 2.22, "Co112–C116": 2.28, "Co112–C117": 2.22, "Co112–C118": 2.14}}, {"state": "saddle 1", "is": "a saddle", "energy_eV": 0.3, "lengths_Å": {"Co112–O126": 3.95, "H127–O104": 1.93, "H108–C113": 1.35, "O126–H127": 0.97, "O104–H108": 1.3, "Co112–C113": 2.53, "Co112–C114": 2.45, "Co112–C116": 2.19, "Co112–C117": 2.16, "Co112–C118": 2.39}, "angles_deg": {"H127–O126–Co112": 46, "C113–Co112–O126": 63, "C114–Co112–O126": 96, "C116–Co112–O126": 117, "C117–Co112–O126": 91, "C118–Co112–O126": 58, "O126–H127–O104": 155, "H108–O104–H127": 83, "O104–H108–C113": 158, "Co112–C113–H108": 56}, "imaginary_wavenumber_per_cm": 1159, "bonded_neighbours_Å": {"O104": "Si81 1.62, Co112 2.01", "H108": "C113 1.35", "Co112": "O98 1.85, O104 2.01, C117 2.16, C116 2.19", "C113": "H119 1.09, H108 1.35, C118 1.45, C114 1.46", "C114": "C116 1.40, C113 1.46, C115 1.49", "C116": "H123 1.08, C114 1.40, C117 1.45, Co112 2.19", "C117": "H124 1.08, C118 1.39, C116 1.45, Co112 2.16", "C118": "H125 1.08, C117 1.39, C113 1.45", "O126": "H127 0.97, H128 0.97", "H127": "O126 0.97"}, "bader_charges_e": {"O104": -1.46, "H108": 0.42, "Co112": 1.22, "C113": -0.23, "C114": -0.06, "C116": -0.15, "C117": -0.15, "C118": -0.09, "O126": -1.22, "H127": 0.61}, "moments_muB": {"cell": 3.0, "Co112": 2.52, "O98": 0.12}, "gap_eV": {"r²SCAN+rVV10": 2.0, "HSE06-D3(BJ)": 3.87}, "dipole_e_Å": 0.44}, {"state": "intermediate 1", "is": "a minimum", "energy_eV": -0.36, "lengths_Å": {"Co112–O126": 3.7, "H127–O104": 1.79, "H108–C113": 1.09, "O126–H127": 0.98, "O104–H108": 2.45, "Co112–C113": 2.66, "Co112–C114": 2.39, "Co112–C116": 2.18, "Co112–C117": 2.2, "Co112–C118": 2.42}}, {"state": "intermediate 2", "is": "a minimum", "energy_eV": -0.42, "lengths_Å": {"Co112–O126": 3.77, "H127–O104": 1.81, "H108–C113": 1.09, "O126–H127": 0.98, "O104–H108": 2.67, "Co112–C113": 2.92, "Co112–C114": 3.19, "Co112–C116": 2.83, "Co112–C117": 2.15, "Co112–C118": 2.12}}, {"state": "saddle 2", "is": "a saddle", "energy_eV": -0.19, "lengths_Å": {"Co112–O126": 3.01, "H127–O104": 1.67, "H108–C113": 1.09, "O126–H127": 0.99, "O104–H108": 2.66, "Co112–C113": 2.96, "Co112–C114": 3.26, "Co112–C116": 2.89, "Co112–C117": 2.17, "Co112–C118": 2.13}, "angles_deg": {"H127–O126–Co112": 54, "C113–Co112–O126": 71, "C114–Co112–O126": 93, "C116–Co112–O126": 117, "C117–Co112–O126": 118, "C118–Co112–O126": 80, "O126–H127–O104": 153, "H108–O104–H127": 61, "O104–H108–C113": 103, "Co112–C113–H108": 86}, "imaginary_wavenumber_per_cm": 55, "bonded_neighbours_Å": {"O104": "Si81 1.61, Co112 1.86", "H108": "C113 1.09", "Co112": "O98 1.83, O104 1.86, C118 2.13, C117 2.17", "C113": "H108 1.09, H119 1.10, C114 1.50, C118 1.51", "C114": "C116 1.35, C115 1.48, C113 1.50", "C116": "H123 1.08, C114 1.35, C117 1.46", "C117": "H124 1.08, C118 1.39, C116 1.46, Co112 2.17", "C118": "H125 1.08, C117 1.39, C113 1.51, Co112 2.13", "O126": "H128 0.96, H127 0.99", "H127": "O126 0.99"}, "bader_charges_e": {"O104": -1.48, "H108": 0.05, "Co112": 1.28, "C113": 0.02, "C114": -0.01, "C116": -0.03, "C117": -0.14, "C118": -0.17, "O126": -1.21, "H127": 0.64}, "moments_muB": {"cell": 3.0, "Co112": 2.57, "O98": 0.15, "O104": 0.14}, "gap_eV": {"r²SCAN+rVV10": 1.92, "HSE06-D3(BJ)": 3.92}, "dipole_e_Å": 0.81}, {"state": "intermediate 3", "is": "a minimum", "energy_eV": -0.33, "lengths_Å": {"Co112–O126": 2.18, "H127–O104": 1.73, "H108–C113": 1.09, "O126–H127": 0.99, "O104–H108": 2.73, "Co112–C113": 2.97, "Co112–C114": 3.29, "Co112–C116": 2.94, "Co112–C117": 2.21, "Co112–C118": 2.16}}, {"state": "saddle 3", "is": "a saddle", "energy_eV": -0.16, "lengths_Å": {"Co112–O126": 2.03, "H127–O104": 1.17, "H108–C113": 1.09, "O126–H127": 1.25, "O104–H108": 2.68, "Co112–C113": 2.97, "Co112–C114": 3.3, "Co112–C116": 2.96, "Co112–C117": 2.24, "Co112–C118": 2.17}, "angles_deg": {"H127–O126–Co112": 72, "C113–Co112–O126": 86, "C114–Co112–O126": 106, "C116–Co112–O126": 130, "C117–Co112–O126": 131, "C118–Co112–O126": 95, "O126–H127–O104": 145, "H108–O104–H127": 72, "O104–H108–C113": 101, "Co112–C113–H108": 85}, "imaginary_wavenumber_per_cm": 770, "bonded_neighbours_Å": {"O104": "H127 1.17, Si81 1.62, Co112 2.01", "H108": "C113 1.09", "Co112": "O98 1.85, O104 2.01, O126 2.03, C118 2.17, C117 2.24", "C113": "H108 1.09, H119 1.10, C114 1.50, C118 1.51", "C114": "C116 1.35, C115 1.48, C113 1.50", "C116": "H123 1.08, C114 1.35, C117 1.45", "C117": "H124 1.08, C118 1.38, C116 1.45, Co112 2.24", "C118": "H125 1.08, C117 1.38, C113 1.51, Co112 2.17", "O126": "H128 0.96, H127 1.25, Co112 2.03", "H127": "O104 1.17, O126 1.25"}, "bader_charges_e": {"O104": -1.49, "H108": 0.04, "Co112": 1.31, "C113": 0.01, "C114": -0.01, "C116": -0.03, "C117": -0.12, "C118": -0.17, "O126": -1.21, "H127": 0.64}, "moments_muB": {"cell": 3.0, "Co112": 2.59, "O98": 0.12}, "gap_eV": {"r²SCAN+rVV10": 1.86, "HSE06-D3(BJ)": 3.73}, "dipole_e_Å": 0.84}, {"state": "the path's end", "is": "a minimum", "energy_eV": -0.56, "lengths_Å": {"Co112–O126": 1.86, "H127–O104": 0.98, "H108–C113": 1.09, "O126–H127": 2.57, "O104–H108": 2.7, "Co112–C113": 3.0, "Co112–C114": 3.35, "Co112–C116": 2.98, "Co112–C117": 2.25, "Co112–C118": 2.18}, "bonded_neighbours_Å": {"O104": "H127 0.98, Si81 1.67, Co112 2.10", "H108": "C113 1.09", "Co112": "O126 1.86, O98 1.90, O104 2.10, C118 2.18, C117 2.25", "C113": "H108 1.09, H119 1.10, C114 1.50, C118 1.51", "C114": "C116 1.36, C115 1.48, C113 1.50", "C116": "H123 1.08, C114 1.36, C117 1.46", "C117": "H124 1.08, C118 1.38, C116 1.46, Co112 2.25", "C118": "H125 1.08, C117 1.38, C113 1.51, Co112 2.18", "O126": "H128 0.96, Co112 1.86", "H127": "O104 0.98"}, "bader_charges_e": {"O104": -1.44, "H108": 0.05, "Co112": 1.3, "C113": 0.02, "C114": -0.02, "C116": -0.04, "C117": -0.12, "C118": -0.14, "O126": -1.2, "H127": 0.64}, "moments_muB": {"cell": 3.0, "Co112": 2.56, "O126": 0.14}, "gap_eV": {"r²SCAN+rVV10": 1.91, "HSE06-D3(BJ)": 3.73}, "dipole_e_Å": 0.6}, {"state": "the surface after the step", "is": "a minimum", "lengths_Å": {"Co112–O126": 1.81, "H127–O104": 0.97, "O126–H127": 2.59}, "stiff_vibrations_per_cm": [3772, 3854], "bonded_neighbours_Å": {"O104": "H127 0.97, Si81 1.67, Co112 2.08", "Co112": "O126 1.81, O98 1.82, O104 2.08", "O126": "H128 0.96, Co112 1.81", "H127": "O104 0.97"}, "bader_charges_e": {"O104": -1.42, "Co112": 1.29, "O126": -1.2, "H127": 0.64}, "moments_muB": {"cell": 3.0, "Co112": 2.64, "O126": 0.14, "O98": 0.13}, "gap_eV": {"r²SCAN+rVV10": 2.03, "HSE06-D3(BJ)": 4.72}, "band_edges_from_the_vacuum_eV": {"r²SCAN+rVV10": {"highest_filled": -6.07, "lowest_empty": -4.05}, "HSE06-D3(BJ)": {"highest_filled": -7.52, "lowest_empty": -2.8}}, "dipole_e_Å": 0.17}, {"state": "the leaving gas", "is": "a molecule of C₆H₈", "lengths_Å": {"H108–C113": 1.1}, "bonded_neighbours_Å": {"H108": "C113 1.10", "C113": "H108 1.10, H119 1.10, C118 1.50, C114 1.50", "C114": "C116 1.35, C115 1.49, C113 1.50", "C116": "H123 1.08, C114 1.35, C117 1.46", "C117": "H124 1.08, C118 1.35, C116 1.46", "C118": "H125 1.08, C117 1.35, C113 1.50"}, "bader_charges_e": {"H108": 0.02, "C113": 0.01, "C114": -0.03, "C116": -0.04, "C117": -0.04, "C118": -0.05}, "homo_lumo_gap_eV": {"r²SCAN+rVV10": 3.97, "HSE06-D3(BJ)": 4.78}}]}, "structures": {"about": "Positions in Å of the reacting groups and the atoms that hold them, with the vacuum along +z. The slab is periodic in its plane, so two bonded atoms may be printed a cell apart. The minima and saddles are r²SCAN+rVV10's.", "the path's start": "Si81 5.07 12.32 12.76; O98 1.58 11.45 13.68; O104 4.81 11.71 14.29; H108 5.04 12.32 15.00; Co112 2.72 10.98 15.09; C113 3.17 11.28 17.14; C114 1.75 11.42 17.03; C115 0.95 12.64 17.33; C116 1.24 10.16 16.61; C117 2.32 9.26 16.43; C118 3.52 9.94 16.78; H119 3.84 12.04 17.51; H120 1.52 13.55 17.17; H121 0.61 12.64 18.37; H122 0.06 12.69 16.70; H123 0.21 9.96 16.36; H124 2.26 8.24 16.07; H125 4.51 9.52 16.76; O126 6.39 9.38 15.37; H127 6.21 10.21 14.93; H128 7.28 9.10 15.09", "saddle 1": "Si81 5.08 12.33 12.75; O98 1.52 11.39 13.80; O104 4.83 11.61 14.19; H108 4.96 12.12 15.38; Co112 2.96 11.61 14.94; C113 4.64 12.44 16.65; C114 3.62 13.46 16.41; C115 3.90 14.84 15.95; C116 2.37 12.87 16.62; C117 2.57 11.50 17.05; C118 3.94 11.25 17.09; H119 5.65 12.67 16.96; H120 4.55 14.85 15.07; H121 4.43 15.41 16.73; H122 2.99 15.37 15.70; H123 1.42 13.38 16.52; H124 1.79 10.80 17.32; H125 4.41 10.31 17.34; O126 6.26 9.47 15.40; H127 6.03 10.26 14.88; H128 7.15 9.22 15.12", "saddle 2": "Si81 5.04 12.39 12.75; O98 1.51 11.44 13.88; O104 4.72 11.70 14.17; H108 5.47 12.14 16.70; Co112 3.00 11.83 14.87; C113 4.71 12.83 17.07; C114 4.74 14.15 16.36; C115 6.00 14.91 16.14; C116 3.50 14.47 15.94; C117 2.58 13.40 16.30; C118 3.28 12.37 16.91; H119 4.92 12.96 18.14; H120 6.66 14.33 15.48; H121 6.55 15.06 17.07; H122 5.82 15.87 15.67; H123 3.21 15.36 15.39; H124 1.50 13.48 16.24; H125 2.84 11.56 17.48; O126 4.89 9.64 15.72; H127 5.12 10.40 15.14; H128 5.64 9.50 16.31", "saddle 3": "Si81 5.06 12.34 12.76; O98 1.47 11.45 13.85; O104 4.79 11.72 14.23; H108 5.35 11.97 16.84; Co112 2.94 11.49 14.97; C113 4.58 12.68 17.15; C114 4.64 13.96 16.37; C115 5.90 14.68 16.10; C116 3.40 14.25 15.91; C117 2.47 13.21 16.32; C118 3.15 12.22 17.00; H119 4.77 12.88 18.22; H120 6.56 14.07 15.48; H121 6.44 14.90 17.03; H122 5.73 15.62 15.57; H123 3.13 15.11 15.30; H124 1.39 13.28 16.22; H125 2.69 11.47 17.63; O126 4.03 9.80 15.28; H127 4.76 10.64 14.70; H128 4.31 9.60 16.18", "the path's end": "Si81 5.03 12.22 12.66; O98 1.47 11.45 13.81; O104 4.82 11.37 14.08; H108 5.45 11.56 16.70; Co112 2.93 11.09 14.97; C113 4.74 12.31 17.03; C114 4.79 13.57 16.22; C115 6.05 14.30 15.94; C116 3.54 13.88 15.80; C117 2.60 12.88 16.28; C118 3.29 11.89 16.96; H119 4.99 12.52 18.08; H120 6.77 13.67 15.42; H121 6.54 14.61 16.88; H122 5.88 15.19 15.34; H123 3.27 14.73 15.19; H124 1.53 12.97 16.23; H125 2.86 11.14 17.61; O126 3.30 9.28 15.27; H127 5.22 10.48 14.06; H128 2.67 8.74 15.75"}, "notes_on_the_results": {"doubts": ["The path's start lies 0.45 eV above the adsorbed complex. No path up to it was converged, so a higher saddle may lie there. Or a much easier way may start from that complex.", "The total spin changes between the reactants apart and the adsorbed complex. The crossing between the spin states wasn't calculated, and may lie higher or slow the step."]}, "run_times": ["search for the lowest product with the learned potential PET-MAD and D3(BJ), 2 runs (128 to 139 atoms): 444 to 590 s each on 16 vCPUs (AMD EPYC, Intel Xeon).", "first guesses at the step's saddles with the learned potential PET-MAD and D3(BJ), 2 runs (128 to 139 atoms): 383 to 694 s each on 16 vCPUs (AMD EPYC, Intel Xeon).", "relaxations with a learned potential, and not DFT, 3 runs (114 to 128 atoms): 16 to 44 s each on one shared H100.", "checks of the proposed structures with the learned potential PET-MAD and D3(BJ), 3 runs (128 to 139 atoms): 55 to 538 s each on 8 vCPUs (AMD EPYC, Intel Xeon).", "r²SCAN+rVV10 relaxation in our DFT code, with the learned potential PET-MAD choosing the steps, 18 runs (112 to 128 atoms): 32 to 1,295 s each on 16 vCPUs (AMD EPYC, Intel Xeon).", "r²SCAN+rVV10 single point in our DFT code, with a search for lower electronic states, 26 runs (112 to 128 atoms): 43 to 659 s each on 16 vCPUs (AMD EPYC, AMD EPYC 9755, Intel Xeon, Intel Xeon 6975P-C, Intel Xeon Platinum 8488C).", "r²SCAN+rVV10 relaxation of a molecule in our DFT code, with the learned potential PET-MAD choosing the steps (27 atoms): 199 s on 16 vCPUs (AMD EPYC).", "r²SCAN+rVV10 single point of a molecule in our DFT code, with a search for lower electronic states (27 atoms): 49 s on 16 vCPUs (AMD EPYC).", "search for the step's paths with the learned potential PET-MAD and D3(BJ) (128 atoms): 5,131 s on 16 vCPUs (Intel Xeon).", "searches for saddles and their ends with a learned potential, and not DFT, 3 runs (128 atoms): 15 to 680 s each on one shared H100.", "turning groups about their bonds, with no energies: 3 s on 4 vCPUs (AMD EPYC).", "r²SCAN+rVV10 relaxation of a molecule in our DFT code, with the learned potential PET-MAD choosing the steps, 3 runs (3 to 14 atoms): 12 to 50 s each on 8 vCPUs (AMD EPYC, Intel Xeon).", "r²SCAN+rVV10 single point of a molecule in our DFT code, with a search for lower electronic states, 3 runs (3 to 14 atoms): 15 to 169 s each on 8 vCPUs (AMD EPYC, Intel Xeon).", "r²SCAN+rVV10 search for saddles and their ends in our DFT code, with the learned potential PET-MAD choosing the steps (128 atoms): 9,676 s on 16 vCPUs (Intel Xeon).", "rev-vdW-DF2 single point in our DFT code, with a search for lower electronic states, 2 runs (114 to 125 atoms): 88 to 199 s each on 16 vCPUs (Intel Xeon).", "RPBE single point in our DFT code, with a search for lower electronic states, 2 runs (114 to 125 atoms): 72 to 104 s each on 16 vCPUs (Intel Xeon).", "HSE06-D3(BJ) single point in our DFT code, with a search for lower electronic states, 2 runs (114 to 125 atoms): 20 to 29 s each on one H100.", "ωB97M-V single point in our DFT code, with a search for lower electronic states, 2 runs (114 to 125 atoms): 61 to 72 s each on one H100.", "rev-vdW-DF2 single point of a molecule in our DFT code, with a search for lower electronic states, 2 runs (3 to 14 atoms): 11 to 64 s each on 8 vCPUs (AMD EPYC, Intel Xeon).", "RPBE single point of a molecule in our DFT code, with a search for lower electronic states, 2 runs (3 to 14 atoms): 6 to 29 s each on 8 vCPUs (AMD EPYC, Intel Xeon).", "HSE06-D3(BJ) single point of a molecule in our DFT code, with a search for lower electronic states, 2 runs (3 to 14 atoms): 12 to 34 s each on 8 vCPUs (AMD EPYC, Intel Xeon).", "ωB97M-V single point of a molecule in our DFT code, with a search for lower electronic states, 2 runs (3 to 14 atoms): 34 to 218 s each on 8 vCPUs (AMD EPYC, Intel Xeon).", "rev-vdW-DF2 single points on 6 structures in our DFT code, with a search for lower electronic states (128 atoms): 995 s on 16 vCPUs (Intel Xeon).", "RPBE single points on 6 structures in our DFT code, with a search for lower electronic states (128 atoms): 325 s on 16 vCPUs (AMD EPYC).", "HSE06-D3(BJ) single points on 6 structures in our DFT code, with a search for lower electronic states (128 atoms): 149 s on one H100.", "ωB97M-V single points on 6 structures in our DFT code, with a search for lower electronic states (128 atoms): 312 s on one H100.", "r²SCAN+rVV10 force constants by finite differences in our DFT code, 7 runs (114 to 128 atoms): 602 to 4,726 s each on 16 vCPUs (AMD EPYC, Intel Xeon, Intel Xeon 6975P-C).", "r²SCAN+rVV10 force constants by finite differences in our DFT code, 2 runs (3 to 14 atoms): 35 to 794 s each on 8 vCPUs (AMD EPYC, Intel Xeon)."]}